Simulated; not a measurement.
{"material": "amorphous SiO₂/largely crystalline HfO₂ with an oxide layer of 75% Ba and 25% Pb", "family": "dipole layers between amorphous silica and largely crystalline hafnia", "design": {"dopant": "Pb", "codopant": "Ba", "share": 75}, "added_cations_1e14_per_cm2": {"Ba": 5.44, "Pb": 1.81}, "method": "Learned potentials made this structure. NEP89 quenched the two films, and PET-MAD relaxed them, and then, with every mass set to 25 u, melted the middle of the stack at 5000 K, held it at 3200 K for 4.5 ps, cooled it to 1400 K in 9 ps and then to 100 K, and relaxed it. r²SCAN at 500 eV (PAW, Γ point, dipole correction) then relaxed it for up to 12 steps, towards 0.12 eV/Å. Atoms tagged 0 stayed where the potentials put them, and those tagged 2 moved as one body. The undoped stacks' and crystalline oxides' values were calculated beforehand in the DFT code, with the same PAW files. A threshold shift is the vacuum step of a blank, which is the same stack with a layer of HfO₂, less this stack's.", "check_against_measurements": "This method missed its check: for six elements, differences between mean shifts were 0.32 V off, where 0.25 was allowed and predicting no change gives 0.44. That supports a large change's direction, and not its size. The other quantities are unchecked. No measured shift was compared for Ba. No measured shift was compared for Pb.", "limits": "There is no silicon channel, gate metal or fixed charge, and the layer was put at the interface by hand. The potentials have no explicit long-range electrostatics. PET-MAD's energies favour large dipoles more than r²SCAN's do, so it probably exaggerates differences between layers. The slab's free faces can set its gap. The melt's height is fixed by an assumed volume for each oxide, which the added thickness mostly repeats.", "note": "This is one small glass. Its step scatters from glass to glass by 0.6 to 1.2 V, depending on the layer, so only the mean of many is a prediction. A state's shares are as the DFT code divides it among the atoms, and another division would give other shares.", "zero_of_the_shifts": "The blank only adds HfO₂ to HfO₂, which should shift nothing, yet its vacuum step lies 0.26 ± 0.05 V from that of the stack with no layer, for an unknown cause. So the zero of these shifts is unsure by about that much, and those from the blank were mostly more negative than the measured ones.", "threshold_shift_of_all_cells_V": {"mean": -1.368, "standard_error": 0.085, "cells": 128, "mean_from_the_stack_with_no_layer": -1.103}, "r2SCAN": {"vacuum_step_hafnia_less_silica_eV": 0.619, "slab_gap_eV": 2.955, "highest_filled_state_shares": {"O": 0.95, "Si": 0.0, "Hf": 0.05, "Ba": 0.0, "Pb": 0.0}, "lowest_empty_state_shares": {"O": 0.64, "Si": 0.27, "Hf": 0.0, "Ba": 0.08, "Pb": 0.0}, "threshold_shift_V": -1.366, "largest_force_left_eV_per_angstrom": 0.151, "dopants": {"Ba": {"effective_coordination_number": 5.14, "oxygen_bond_angstrom": 2.694, "share_of_its_oxygens_on_Si": 0.43, "share_of_its_oxygens_on_Hf": 0.7}, "Pb": {"effective_coordination_number": 3.62, "oxygen_bond_angstrom": 2.439, "share_of_its_oxygens_on_Si": 0.25, "share_of_its_oxygens_on_Hf": 0.88}}, "Si_O_Si_bridges": 40, "oxygens_on_one_Si": 16, "O_O_bonds": 0}, "structure_from_the_learned_potentials": {"cell_angstrom": [10.5, 10.5, 30.0], "elements": "O Si Si O Si Si O O O O O O O O Si Si O Si O O Si O Si O O O O O O O O O Si Si Si Si O Si O O O O O O O O O Si Si Si O O Si O Si Si Si O O Si O Si O O O O O O O O Si O O O O Hf O Hf Hf O O Hf O O Hf O O O O O O O O O Hf O O O O Hf Hf O Hf Hf Hf O O Hf O Hf O O Hf Hf Hf O Hf O Hf Hf O Hf O O O O O O O O O O O O Hf O O Hf O O Hf Hf O O O O O Ba Ba Ba O Ba O O O Ba Ba O Pb Pb", "tags": "0011110101001001111010101000011110000011100111111000010001011110000010012121122121112112222211121212122112222122222112121111111221211112222112121111111111111111", "positions_angstrom": [[3.792, 8.636, 7.756], [7.759, 6.128, 6.024], [9.366, 0.807, 9.206], [10.376, 5.741, 12.764], [10.081, 8.981, 8.707], [0.988, 5.4, 16.73], [2.529, 9.743, 5.827], [4.158, 4.752, 9.901], [0.84, 8.974, 7.631], [9.68, 7.409, 9.124], [9.82, 1.981, 8.159], [0.315, 0.647, 6.139], [10.387, 10.122, 9.947], [5.934, 2.507, 5.733], [5.158, 8.145, 8.498], [5.689, 0.883, 11.638], [8.854, 1.902, 10.33], [3.157, 1.128, 9.164], [2.742, 2.539, 9.921], [5.305, 6.587, 8.115], [0.17, 1.683, 13.936], [7.894, 6.068, 7.634], [10.248, 4.627, 13.916], [7.062, 10.428, 5.687], [6.638, 3.118, 9.579], [6.581, 5.103, 5.575], [7.075, 1.338, 7.885], [5.059, 8.904, 5.45], [7.426, 7.683, 5.614], [4.908, 8.395, 10.07], [4.832, 2.264, 11.299], [6.395, 0.548, 10.218], [8.011, 3.364, 10.4], [0.003, 4.905, 6.162], [1.467, 10.311, 6.912], [2.9, 5.617, 5.956], [6.392, 8.9, 7.755], [5.436, 4.038, 6.041], [8.834, 4.147, 14.549], [2.825, 8.292, 11.88], [4.711, 10.152, 12.039], [0.161, 3.307, 6.009], [8.515, 2.015, 5.836], [7.79, 3.679, 11.925], [2.579, 5.877, 16.555], [0.744, 5.064, 15.126], [3.117, 4.078, 12.142], [5.814, 8.609, 15.978], [6.091, 1.658, 9.071], [7.073, 1.446, 6.267], [10.377, 5.223, 7.761], [4.625, 1.343, 8.465], [3.629, 8.592, 6.121], [8.814, 4.729, 9.75], [6.535, 8.962, 6.116], [9.963, 1.967, 6.539], [4.356, 5.309, 8.38], [0.326, 3.197, 13.2], [9.2, 5.596, 5.441], [3.798, 3.442, 10.865], [3.088, 10.344, 10.118], [3.81, 9.186, 11.036], [8.864, 10.005, 8.237], [1.372, 5.433, 5.488], [4.016, 4.548, 5.369], [2.956, 5.472, 7.582], [5.168, 4.098, 7.656], [2.117, 0.875, 7.986], [9.623, 9.077, 14.87], [3.246, 7.139, 5.549], [9.157, 5.873, 8.614], [7.222, 9.045, 16.767], [4.44, 7.663, 24.631], [4.557, 9.591, 16.306], [0.942, 10.477, 24.586], [6.174, 7.942, 20.285], [5.884, 9.426, 18.967], [0.942, 3.858, 23.096], [4.442, 9.109, 23.109], [5.591, 4.508, 17.477], [6.194, 5.272, 22.614], [1.767, 2.689, 19.385], [4.385, 4.042, 21.074], [7.246, 6.57, 19.226], [4.441, 3.857, 23.098], [8.287, 1.068, 19.957], [3.473, 1.653, 19.203], [6.193, 0.022, 22.624], [0.941, 5.223, 24.571], [7.939, 10.477, 24.585], [7.944, 5.224, 24.571], [2.692, 5.271, 22.615], [1.045, 1.578, 20.877], [3.064, 4.452, 18.739], [2.622, 8.73, 20.27], [7.939, 2.419, 24.627], [7.841, 8.788, 20.951], [7.939, 7.664, 24.629], [6.617, 1.187, 12.844], [6.19, 6.519, 24.201], [5.996, 2.717, 16.531], [4.439, 2.417, 24.629], [0.942, 9.111, 23.111], [8.037, 10.198, 15.106], [4.201, 5.854, 17.783], [2.692, 2.743, 22.814], [9.692, 7.996, 22.819], [7.941, 9.11, 23.11], [9.69, 0.023, 22.629], [9.774, 2.418, 17.054], [6.19, 7.996, 22.818], [2.69, 0.024, 22.626], [9.69, 6.518, 24.201], [9.69, 1.276, 24.21], [2.691, 6.519, 24.201], [1.288, 4.163, 20.745], [7.731, 10.282, 18.507], [0.941, 2.419, 24.625], [10.123, 0.363, 20.434], [6.19, 1.272, 24.208], [1.855, 6.965, 20.005], [2.943, 5.327, 20.553], [2.828, 9.516, 18.524], [4.437, 6.671, 19.557], [4.218, 1.788, 16.518], [0.242, 1.576, 18.55], [8.816, 0.564, 16.862], [9.69, 2.744, 22.815], [4.445, 10.475, 24.583], [9.592, 9.416, 18.853], [4.442, 5.223, 24.571], [8.005, 3.372, 17.324], [4.439, 8.833, 21.061], [0.813, 9.237, 20.989], [4.364, 0.31, 18.025], [9.692, 5.271, 22.613], [6.189, 2.744, 22.815], [7.94, 3.858, 23.096], [2.692, 7.997, 22.819], [6.994, 1.515, 15.304], [7.475, 2.828, 13.767], [2.691, 1.274, 24.209], [0.626, 4.018, 17.566], [0.941, 7.663, 24.63], [9.082, 1.257, 13.808], [6.394, 9.013, 14.498], [5.867, 3.725, 14.629], [0.338, 8.696, 12.656], [3.911, 5.445, 14.179], [0.827, 4.387, 10.907], [5.33, 7.062, 16.294], [3.655, 0.617, 14.369], [0.448, 1.969, 15.508], [0.062, 6.615, 17.284], [6.248, 1.271, 18.041], [6.27, 2.938, 19.996], [9.758, 6.937, 20.208], [1.21, 0.625, 13.336], [0.359, 8.965, 16.961], [7.678, 5.802, 17.131]]}, "structure_after_r2SCAN": {"cell_angstrom": [10.5, 10.5, 30.0], "elements": "O Si Si O Si Si O O O O O O O O Si Si O Si O O Si O Si O O O O O O O O O Si Si Si Si O Si O O O O O O O O O Si Si Si O O Si O Si Si Si O O Si O Si O O O O O O O O Si O O O O Hf O Hf Hf O O Hf O O Hf O O O O O O O O O Hf O O O O Hf Hf O Hf Hf Hf O O Hf O Hf O O Hf Hf Hf O Hf O Hf Hf O Hf O O O O O O O O O O O O Hf O O Hf O O Hf Hf O O O O O Ba Ba Ba O Ba O O O Ba Ba O Pb Pb", "tags": "0011110101001001111010101000011110000011100111111000010001011110000010012121122121112112222211121212122112222122222112121111111221211112222112121111111111111111", "positions_angstrom": [[3.792, 8.636, 7.756], [7.759, 6.128, 6.024], [9.426, 0.813, 9.235], [10.654, 6.03, 13.253], [10.104, 8.984, 8.737], [1.173, 5.72, 17.271], [2.529, 9.743, 5.827], [4.154, 4.783, 9.899], [0.84, 8.974, 7.631], [9.678, 7.416, 9.109], [9.82, 1.981, 8.159], [0.315, 0.647, 6.139], [10.456, 10.136, 9.95], [5.934, 2.507, 5.733], [5.158, 8.145, 8.498], [5.735, 1.015, 11.678], [8.918, 1.888, 10.361], [3.152, 1.177, 9.168], [2.709, 2.59, 9.892], [5.305, 6.587, 8.115], [0.441, 1.963, 14.383], [7.894, 6.068, 7.634], [10.372, 4.92, 14.378], [7.062, 10.428, 5.687], [6.723, 3.141, 9.602], [6.581, 5.103, 5.575], [7.075, 1.338, 7.885], [5.059, 8.904, 5.45], [7.426, 7.683, 5.614], [4.93, 8.454, 10.062], [4.841, 2.329, 11.215], [6.456, 0.629, 10.273], [8.091, 3.363, 10.447], [0.003, 4.905, 6.162], [1.467, 10.311, 6.912], [2.9, 5.617, 5.956], [6.392, 8.9, 7.755], [5.436, 4.038, 6.041], [8.869, 4.421, 14.646], [2.858, 8.422, 11.898], [4.82, 10.225, 12.066], [0.161, 3.307, 6.009], [8.515, 2.015, 5.836], [8.024, 3.682, 11.99], [2.766, 6.092, 16.954], [0.672, 5.306, 15.742], [3.096, 4.077, 12.159], [6.149, 8.91, 16.491], [6.103, 1.692, 9.09], [7.073, 1.446, 6.267], [10.377, 5.223, 7.761], [4.625, 1.343, 8.465], [3.629, 8.592, 6.121], [8.853, 4.752, 9.773], [6.535, 8.962, 6.116], [9.963, 1.967, 6.539], [4.356, 5.309, 8.38], [0.632, 3.526, 13.749], [9.2, 5.596, 5.441], [3.748, 3.481, 10.854], [3.136, 10.428, 10.161], [3.877, 9.278, 11.071], [8.884, 10.011, 8.284], [1.372, 5.433, 5.488], [4.016, 4.548, 5.369], [2.956, 5.472, 7.582], [5.168, 4.098, 7.656], [2.117, 0.875, 7.986], [9.972, 9.412, 15.316], [3.246, 7.139, 5.549], [9.157, 5.873, 8.614], [7.549, 9.346, 17.273], [4.772, 8.305, 25.118], [4.861, 9.864, 16.763], [1.274, 11.12, 25.073], [6.42, 8.387, 20.744], [6.11, 9.871, 19.42], [1.274, 4.5, 23.583], [4.774, 9.751, 23.596], [5.779, 4.831, 17.669], [6.526, 5.915, 23.101], [2.02, 3.176, 19.852], [4.758, 4.529, 21.551], [7.558, 7.104, 19.667], [4.773, 4.499, 23.585], [8.563, 1.511, 20.35], [3.672, 2.016, 19.6], [6.526, 0.665, 23.111], [1.273, 5.865, 25.058], [8.271, 11.119, 25.072], [8.276, 5.866, 25.058], [3.024, 5.914, 23.102], [1.283, 2.164, 21.387], [3.333, 4.856, 19.226], [2.929, 9.218, 20.733], [8.271, 3.061, 25.114], [8.063, 9.372, 21.312], [8.271, 8.306, 25.116], [6.576, 1.42, 12.938], [6.522, 7.161, 24.688], [6.375, 3.016, 16.923], [4.771, 3.059, 25.116], [1.274, 9.753, 23.598], [8.384, 10.482, 15.63], [4.44, 6.173, 18.166], [3.024, 3.385, 23.3], [10.024, 8.638, 23.306], [8.273, 9.752, 23.596], [10.022, 0.665, 23.116], [10.049, 2.707, 17.547], [6.522, 8.638, 23.305], [3.023, 0.666, 23.113], [10.022, 7.16, 24.688], [10.022, 1.918, 24.697], [3.023, 7.161, 24.688], [1.613, 4.699, 21.237], [8.022, 10.609, 19.04], [1.273, 3.062, 25.112], [10.445, 0.887, 20.878], [6.523, 1.914, 24.694], [2.175, 7.458, 20.57], [3.298, 5.796, 21.026], [3.064, 9.9, 18.925], [4.726, 7.108, 19.916], [4.488, 2.103, 16.8], [0.572, 1.897, 19.042], [9.064, 0.903, 17.344], [10.022, 3.386, 23.302], [4.777, 11.117, 25.07], [9.908, 9.8, 19.326], [4.774, 5.865, 25.058], [8.302, 3.675, 17.513], [4.75, 9.412, 21.529], [1.164, 9.824, 21.457], [4.574, 0.714, 18.332], [10.024, 5.914, 23.1], [6.521, 3.386, 23.301], [8.272, 4.5, 23.583], [3.024, 8.64, 23.306], [7.2, 1.711, 15.552], [7.623, 2.973, 13.952], [3.023, 1.916, 24.695], [0.897, 4.327, 18.126], [1.273, 8.306, 25.117], [9.356, 1.524, 14.137], [6.691, 9.35, 15.001], [6.007, 3.79, 14.82], [0.619, 9.102, 13.059], [3.582, 4.633, 14.73], [0.73, 4.59, 11.352], [5.702, 7.396, 16.869], [4.458, 0.677, 14.652], [0.631, 2.257, 15.969], [0.351, 6.959, 17.892], [6.475, 1.634, 18.432], [5.943, 2.304, 21.013], [10.062, 7.415, 20.737], [1.54, 0.964, 13.791], [0.713, 9.305, 17.507], [7.876, 6.244, 17.621]]}, "run_times": ["melt and quench of 2 cells with the learned potential PET-MAD, 64 runs (160 atoms): 2,989 to 5,808 s each on 4 vCPUs (AMD EPYC, Intel Xeon).", "r²SCAN relaxation, 128 runs (160 atoms): 133 to 1,210 s each on 16 vCPUs (AMD EPYC, Intel Xeon).", "HSE06 single point, 4 runs (160 atoms): 426 to 1,100 s each on 16 vCPUs (AMD EPYC, Intel Xeon)."]}